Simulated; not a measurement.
{"formula": "LaVO4", "space_group": "I4_1/amd", "property": "point defect", "of": {"defect": "V on La's site"}, "method": {"name": "r²SCAN supercell at one k-point, searched from several starting structures in PBEsol, relaxed in VASP, given its energies by single points in our DFT code, corrected for its size, and set against HSE06's band edges", "program": "VASP 6.6.1 for the supercells' structures, with our DFT code for their energies, our DFT code for the band edges and the permittivity, and pydefect 0.10.1 for the correction", "known_error": "This sort of defect wasn't checked systematically, but donors' levels deeper than 0.1 eV were 0.4 eV from measured ones on average, and anion vacancies' 0.6 eV; formation energies were 0.5 eV off for Schottky and Frenkel pairs, nearly all in halides, and a like calculation of neutral oxygen vacancies was 0.8 eV off. All those tests but the oxygen vacancies' had VASP's energies for the supercells, and not our DFT code's. The cells weren't relaxed again in our DFT code, which would usually change the energies only slightly. A capture's relaxation and emission peak are more sensitive to that."}, "notes": ["Charges from +3 to −2 were calculated, in a supercell of 48 atoms whose images lie 9.9 Å apart. There, at one mean-value k-point, away from Γ, VASP relaxed 28 defect structures with PBEsol, and then, with r²SCAN, the best at each charge that the defect held. A relaxation stops, often at its first step in the second functional, once it is predicted to gain under 4 meV more in the first or 8 meV in the second, and that gain is counted. One that runs out of steps may have up to 50 meV left. The size correction (after Kumagai and Oba) uses a static permittivity of 10.5 to 14.9 by axis.", "Where V has a partly filled d or f shell, its levels are less sure, since r²SCAN misplaces such a shell.", "Places off the site weren't searched at a charge of +2, and so small an ion may lie lower at one. Only the nearest neighbours are listed, so longer bonds may be left out. In such a compound of V, HSE06's gap may be too wide as well as too narrow, and the levels' depths err with it. The edges' error also passes into the formation energies of charged states, and of those with a shallow or localised carrier.", "The remaining notes are on the crystal's structure and ground state.", "In our tests on thirteen oxides of pentavalent V, the gap in r²SCAN was from 13% narrower than the measured one to 30% wider, and more often wider."], "caution": "Some of these results are doubtful; see the notes after them.", "structure": {"origin_choice": 2, "cell": {"a": 7.468, "c": 6.543}, "sites": [["La", "4a", 0, 0.75, 0.125], ["V", "4b", 0, 0.25, 0.375], ["O", "16h", 0, 0.0731, 0.2088]], "relaxed_in": "r²SCAN", "starting_structure": "a calculated one from the Materials Project"}, "values": {"host_band_gap_eV": 4.58, "stable_charges": [2, 1, 0, -1], "transition_levels": [{"charges": "+2/+1", "above_valence_band_eV": null, "below_conduction_band_eV": null}, {"charges": "+1/0", "above_valence_band_eV": 2.7, "below_conduction_band_eV": 1.88}, {"charges": "0/-1", "above_valence_band_eV": 3.39, "below_conduction_band_eV": 1.19}], "formation_energy_with_fermi_level_at_valence_band_top_eV": {"+2": null, "+1": -0.29, "0": 2.41, "-1": 5.8}, "formation_energy_with_fermi_level_in_mid_gap_eV": 2.0, "growth_for_these_energies": {"favours_the_defect": "most", "chemical_potentials_from_elements_at_0_K_eV": {"V": -3.98, "La": -7.95}, "in_equilibrium_with": ["solid V₉O₁₇", "solid V₆O₁₃ from the Materials Project"]}, "opposite_growth": {"chemical_potentials_from_elements_at_0_K_eV": {"V": -7.76, "La": -7.56}, "in_equilibrium_with": ["O₂ gas at 1000 K and 1 bar", "solid La₂O₃ from the Materials Project"], "adds_to_formation_energy_eV": 4.17}, "unpaired_electrons": {"+2": 0, "+1": 1, "0": 2, "-1": 3}, "capture_of_a_carrier": {"charge_before": 0, "captures": "hole", "zero_phonon_line_eV": 2.7, "relaxation_energy_eV": null, "mean_phonon_energy_meV": null, "huang_rhys_factor": null, "classical_barrier_to_nonradiative_capture_eV": null, "emission_peak_if_radiative_eV": null, "emission_width_at_300_K_eV": null}}, "ground_state": {"method": "r²SCAN", "program": "our DFT code", "energy_above_hull_meV_per_atom": 0, "magnetic_order": "none"}, "notes_on_the_results": {"notes": ["Aligned by the mean electrostatic potential, HSE06's valence-band top lies 0.67 eV below r²SCAN's, and its conduction-band bottom 0.49 eV above r²SCAN's, whose gap is 3.42 eV with the supercell's settings. Unless it is said below, a deep level stays put while those edges move, so its depth changes by that edge's shift.", "The formation energies and levels are from single points in our DFT code with r²SCAN, at the same k-point, on the structures that VASP relaxed: the perfect cell's and the defect's at charges of +2, +1, 0, −1 and −2. The elements' energies are our DFT code's too, as the chemical potentials are. The structures, the spins, the orbitals that decide which states count and the relaxation that follows a capture are VASP's. So are r²SCAN's own gap and band edges above, and the energy by which the perfect crystal traps a carrier, which therefore compares only roughly with the energies here.", "At a charge of +2, it has 6 O at 1.79 to 2.16 Å, where La had 8 O at 2.47 to 2.55 Å, and lies 0.4 Å off the site, and 2 O atoms have moved 0.9 Å towards the defect's site. At a charge of +1, with one unpaired electron and 85% of the atoms' spin on one V, it has 5 O at 1.84 to 2.54 Å, where La had 8 O at 2.47 to 2.55 Å, and lies 0.8 Å off the site. At a charge of 0, with two unpaired electrons and 91% of the atoms' spin on one V, it has 6 O at 1.97 to 2.28 Å, where La had 8 O at 2.47 to 2.55 Å, and lies 0.3 Å off the site. At a charge of −1, with three unpaired electrons and 85% of the atoms' spin on one V, it has 5 O at 2.06 to 2.21 Å, where La had 8 O at 2.47 to 2.55 Å, and lies 0.6 Å off the site.", "At a charge of 0 the defect can capture a hole from the valence-band top, which frees 2.70 eV. The energy that the atoms then give to phonons is too sensitive to the small forces that were left on the initial structure, so it isn't given, and nor is what follows from it. Any error in HSE06's gap passes into these energies. Transitions within V's own d or f shells weren't calculated. The hole is taken from its band's edge, though by this method it first traps itself in this crystal, by 0.40 eV, which would lower the zero-phonon line by as much.", "These numbers aren't settled, and are only for information. With the Fermi level at the valence-band top, the formation energy came out at 12.71 eV at a charge of −2.", "O₂ is taken as no richer than at 1000 K and 1 bar, and all else is at 0 K. With the Fermi level near enough to the valence-band top its energy is below zero, so it would form until it had pushed the Fermi level back.", "At one or more charges, the potentials at the distant atoms, on which the correction for the supercell's size is aligned, disagree among themselves. So that correction is unusually uncertain there, and the values that it's likeliest to spoil aren't given."]}, "run_times": {"this_property": ["Our DFT code, r²SCAN single point, 7 runs: from 4 s (12 atoms, 45 k-points) to 70 s (48 atoms, 1 k-point) on 4 vCPUs, summing to 4.6 min.", "Our DFT code, HSE06 single point with band energies (12 atoms, 3×3×3 k-mesh, bands at 1 k-point): 13 s on 16 vCPUs (AMD EPYC).", "Our DFT code, r²SCAN single point with band energies (12 atoms, 5×5×5 k-mesh, bands at 4 k-points): 5 s on 4 vCPUs (AMD EPYC).", "Our DFT code, r²SCAN DFPT Γ-point phonons, permittivity and Born charges with their ground state (12 atoms, 45 k-points, 45-point k-mesh for the density and further k-points of its own for the field's response): 10 s on 16 vCPUs (AMD EPYC).", "pydefect, finite-size charge corrections, 27 runs: 2 to 3 s each on 4 vCPUs, summing to 58 s.", "Its runs, timed or not, include those on the perfect crystal, and any on an element, but not those behind its hull of competing phases."]}}